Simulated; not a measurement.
{"step": "cyclo[CCCCH(O)CH]* → CCHCH(O)CC*", "face": "Ru(10-15)", "about": "Part of a network of reactions for the thermal atomic layer deposition of Ru on itself. The slab was cut from the crystal at rev-vdW-DF2's lattice (a = 2.711, c = 4.276 Å), and is 7.2 Å thick, with its lowest 50% of atoms held. It has narrow (0001) terraces, between steps of both close-packed sorts. In rev-vdW-DF2's tests of this slab with Cl, CO and an adatom, a finer k-mesh than the energies' moved an energy of adsorption by up to 0.01 eV (0.6%), a wider cell (where the site was the same) by 0.01 eV (0.6%), and more held layers by 0.13 eV (7.0%), where the percentages are of those energies' mean size.", "method": "Plane-wave PAW DFT in our DFT code. rev-vdW-DF2 made the structures and vibrations, from starts that learned potentials proposed, and r²SCAN+rVV10, optB88-vdW and RPBE are single points on those structures. optB88-vdW is close kin to rev-vdW-DF2, so their agreement shows little, and RPBE has no dispersion, so it binds large fragments too weakly. A star marks what is adsorbed. Each fragment is alone in its cell on a clean face, where a film that grows is crowded and rough. Energies are electronic, with no zero-point energy unless they say so. The slab is Ru80, with its lowest 40 atoms held, in a cell of 1.35 nm² by 22.5 Å, with a dipole correction. Its k-mesh is 2×2 shifted for structures and 3×3 for energies, which are extrapolated from a Gaussian smearing of 0.2 eV. Each energy had a search for lower electronic states. rev-vdW-DF2's also tested for a magnet, and the other methods have spin only where it found one. Wavenumbers are with the slab held still, so by the reduced mass the stretch of a bond to one of its atoms is too low, by up to about half where that atom is much the lighter. Reactants and products are each at their lowest found, and apart, from runs that aren't among those timed here. Atoms count as bonded within 1.22 times the sum of their covalent radii plus 0.1 Å, and hollows of different stacking aren't told apart.", "search": "The learned potential PET-MAD began 18 scans and 40 guesses with the bonds half made, and refined the lowest, which it also tried at 24 other places. Another learned potential climbed from 32 copies of the lowest tops. DFT tried 2 of the lowest paths, and a lower one may exist. Moves between sites and conformers are taken to be faster than the step. One calculator jumped between all these structures, which is the likely cause of any warning on its trajectory's energy.", "known_errors": ["Against 15 barriers of small molecules on Ru, Rh, Ir and NiAl, derived from measurements (three are those of functionals that match molecular beams, one of them RPBE), the mean absolute error was 0.41 eV (46% of the mean size) in rev-vdW-DF2, 0.50 (55%) in r²SCAN+rVV10, 0.35 (39%) in optB88-vdW and 0.16 (18%) in RPBE. On average rev-vdW-DF2 put the 7 from the gas 0.56 eV (77%) too low, the 5 splittings on the surface 0.29 eV (31%) too low and the 3 recombinations 0.28 eV (22%) too high. In rev-vdW-DF2, 29 differences between them of over 0.2 eV (0.87 on average) were 58% off, and 86% had the right sign. So rev-vdW-DF2 missed our pass mark (0.2 eV and 25%, with differences under 50% off and 85% right in sign). RPBE met it. Trends between faces are barely tested. No measured case had a halogen, a precursor or a large ligand, or was on Mo or a silicide.", "A random 162 steps were searched again on PET-MAD alone, about three times as hard and from another seed. In rev-vdW-DF2 its top was over 0.1 eV lower (about 14% of a typical barrier) in 24, and that much higher in 11. Only 10 of the lower ones were converged saddles that lead to the products, and those were at most 0.5 eV lower.", "As a test of the program alone, VASP made r²SCAN+rVV10 single points on the same structures for 1099 steps of smaller fragments without spin. Its barriers differed from our DFT code's by a mean 0.004 eV (0.6% of their mean size), and by at most 0.03."], "outcome": "The top is a saddle that was converged on DFT's forces, with a negative curvature along its mode. DFT relaxations from its two sides gave the structures before and after it. Those could stop at 0.05 eV/Å, so either may be a shelf and no true minimum.", "top_above_the_reactants_eV": {"rev-vdW-DF2": 0.72, "r²SCAN+rVV10": 0.7, "optB88-vdW": 0.72, "RPBE": 0.77, "range": "0.07 eV, 10% of their mean size (0.02 eV without RPBE)"}, "reaction_energy_eV": {"rev-vdW-DF2": -0.7, "r²SCAN+rVV10": -0.8, "optB88-vdW": -0.69, "RPBE": -0.62, "range": "0.18 eV, 26% of their mean size (0.11 eV without RPBE)", "signs": "agree"}, "rates": {"about": "By transition-state theory, at kT/h over the highest in free energy of the top and the two sides, with no tunnelling, diffusion or count of equivalent paths. Where two fragments meet, a constant is per site, and is to be multiplied by both coverages. The adsorbate's atoms vibrate harmonically on a rigid slab, with imaginary modes and those under 50 cm⁻¹ raised to that, which understates the entropy of what is loosely bound.", "°C": [200, 300, 400], "forward": {"rev-vdW-DF2_zero_point_change_to_the_top_eV": -0.03, "rev-vdW-DF2_prefactor_over_the_top_at_300_°C_per_s": "8.1e+12", "log10_rate_constant_per_s": {"rev-vdW-DF2": [5.4, 6.8, 7.7], "r²SCAN+rVV10": [5.7, 7.0, 7.9], "optB88-vdW": [5.4, 6.8, 7.7], "RPBE": [4.9, 6.3, 7.3], "range": [0.8, 0.7, 0.6], "range_without_RPBE": [0.3, 0.2, 0.2]}}, "backward": {"rev-vdW-DF2_zero_point_change_to_the_top_eV": -0.03, "rev-vdW-DF2_prefactor_over_the_top_at_300_°C_per_s": "1.1e+13", "log10_rate_constant_per_s": {"rev-vdW-DF2": [-1.8, 0.8, 2.7], "r²SCAN+rVV10": [-2.6, 0.1, 2.1], "optB88-vdW": [-1.8, 0.8, 2.7], "RPBE": [-1.5, 1.1, 2.9], "range": [1.1, 1.0, 0.8], "range_without_RPBE": [0.8, 0.7, 0.6]}}}, "in_rev-vdW-DF2": {"apart": {"cyclo[CCCCH(O)CH]*": "O to 2 Ru; C to 3 Ru (×2); C to 2 Ru; C to 1 Ru", "CCHCH(O)CC*": "C to 3 Ru (×2); C to 2 Ru; O to 2 Ru; C to 1 Ru"}, "along_the_path": {"before": {"eV_against_the_top_on_the_structures_mesh": -0.19, "parting_C5–C6_Å": 1.5, "bonded": "O to 2 Ru; C to 2 Ru (×3); C to 1 Ru"}, "top": {"eV_against_the_top_on_the_structures_mesh": 0.0, "parting_C5–C6_Å": 1.76, "bonded": "O to 2 Ru; C to 2 Ru (×2); C to 3 Ru; C to 1 Ru"}, "after": {"eV_against_the_top_on_the_structures_mesh": -1.41, "parting_C5–C6_Å": 2.73, "bonded": "O to 2 Ru; C to 2 Ru; C to 3 Ru (×2); C to 1 Ru"}}, "at_the_top": {"bonds_to_the_slab_Å": {"O1–Ru(s)": [2.07, 2.2], "C4–Ru(s)": [2.08, 2.21], "C5–Ru(s)": [1.94, 2.2], "C6–Ru(s)": [2.11, 2.15, 2.2], "C7–Ru(s)": [2.21]}, "own_bonds_Å": {"O1–C2": 1.44, "C2–H3": 1.11, "C2–C4": 1.53, "C4–C5": 1.39, "C5–C6": 1.76, "C2–C7": 1.53, "C6–C7": 1.43, "C7–H8": 1.09}, "bader_charge_e": -1.54, "bader_charges_e": {"O1": -0.97, "C2": 0.49, "H3": 0.04, "C4": -0.27, "C5": -0.37, "C6": -0.43, "C7": -0.09, "H8": 0.04}, "work_function_eV": {"clean": 4.87, "with_it": 4.72}, "d_band_centre_of_the_bonded_atoms_when_clean_eV": -1.45, "largest_move_of_a_slab_atom_Å": 0.16, "wavenumbers_cm-1": "369i 192 262 275 314 351 401 432 509 530 598 672 734 816 870 905 962 1127 1165 1229 1262 1283 2900 3027", "structure_Å": "O1 0.00 0.00 0.72; C2 -0.37 -1.22 1.39; H3 0.00 -1.14 2.43; C4 0.21 -2.46 0.69; C5 -0.80 -3.39 0.44; C6 -2.35 -2.69 0.85; C7 -1.89 -1.43 1.34; H8 -2.51 -0.83 2.01; Ru(s) -0.46 0.16 -1.42; Ru(s) 1.84 0.36 -0.14; Ru(s) -0.16 -2.54 -1.48; Ru(s) 2.12 -2.36 -0.14; Ru(s) -2.17 -4.24 -0.63; Ru(s) -2.51 -1.37 -0.79; Ru(s) -4.38 -3.03 0.05"}}, "run_times": ["a search for a fragment's poses with the learned potential PET-MAD (88 atoms): 712 s on 16 vCPUs (Intel Xeon).", "a search for a step's saddles with the learned potential PET-MAD (88 atoms): 696 s on 16 vCPUs (AMD EPYC).", "rev-vdW-DF2 search for a saddle and its ends in our DFT code, with the learned potential PET-MAD choosing the steps (88 atoms): 685 s on 16 vCPUs (AMD EPYC).", "rev-vdW-DF2 relaxation of a slab in our DFT code (80 atoms): 45 s on 16 vCPUs (AMD EPYC).", "rev-vdW-DF2 single point on a slab in our DFT code, with a search for lower electronic states, 3 runs (80 to 88 atoms): 29 to 407 s each on 16 vCPUs (AMD EPYC).", "r²SCAN+rVV10 single point on a slab in our DFT code, with a search for lower electronic states, 2 runs (80 to 88 atoms): 156 to 179 s each on 16 vCPUs (AMD EPYC).", "optB88-vdW single point on a slab in our DFT code, with a search for lower electronic states, 2 runs (80 to 88 atoms): 54 to 62 s each on 16 vCPUs (AMD EPYC).", "RPBE single point on a slab in our DFT code, with a search for lower electronic states, 2 runs (80 to 88 atoms): 37 to 84 s each on 16 vCPUs (AMD EPYC, Intel Xeon).", "searches for saddles and their ends with a learned potential, and not DFT (88 atoms): 30 s on one shared H100.", "rev-vdW-DF2 force constants of an adsorbate by finite differences in our DFT code, 2 runs (88 atoms): 693 to 718 s each on 16 vCPUs (Intel Xeon)."]}